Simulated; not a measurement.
{"formula": "BaCa2RhO5", "space_group": "Immm", "property": "a calculation that gave no result", "of": {"calculation": "the dielectric response"}, "method": {"name": "the dielectric response, for the crystal as relaxed in r²SCAN", "program": "dft"}, "notes": ["Perturbation theory here doesn't take r²SCAN with spin. So this calculation moves atoms for the vibrations and the Born charges, and takes the electronic permittivity from HSE06, or failing that from PBEsol. It also repeats the whole in PBEsol, for comparison. But where the gap on the k-mesh is under 0.3 eV, it first relaxes the crystal again, with a U or in PBEsol, and in PBEsol perturbation theory gives everything.", "The remaining notes are on the crystal's structure and ground state.", "r²SCAN can choose the wrong magnetic order, or give one to a crystal that really has none."], "caution": "The crystal's structure or ground state is in some doubt; see the notes after the results.", "structure": {"cell": {"a": 3.774, "b": 5.823, "c": 11.277}, "sites": [["Ba", "2a", 0, 0, 0], ["Ca", "4j", 0.5, 0, 0.2862], ["Rh", "2c", 0.5, 0.5, 0], ["O", "2d", 0.5, 0, 0.5], ["O", "8l", 0, 0.2344, 0.3648]], "relaxed_in": "r²SCAN", "starting_structure": "a calculated one, made by putting other elements into a structure from the Materials Project or the Crystallography Open Database and relaxing it with the learned potential PET-OMat"}, "ground_state": {"method": "r²SCAN", "program": "dft", "energy_above_hull_meV_per_atom": 17, "magnetic_order": "antiferromagnetic"}, "notes_on_the_results": {"notes": ["It was stopped before it finished.", "The remaining notes are on the crystal's structure and ground state.", "In its magnetic order, a distortion shifts atoms by up to 0.02 Å, which is averaged out in the structure that is given.", "Without a U, the gap in r²SCAN of a compound with moments on an open d shell can be several times too narrow.", "The ground state leaves out spin–orbit coupling, which is strong on Rh, and can change or remove the moments, and with them the order and any gap."]}, "run_times": {"this_calculation": ["PBEsol+U single point, 7 runs (36 atoms, spin-polarised): from 10 s (24 k-points) to 57 s (120 k-points) on 16 vCPUs (AMD EPYC), summing to 2.4 min.", "PBEsol+U search for the lowest filling of the orbitals (36 atoms, 9 k-points, spin-polarised, light settings): 12 min on 4 vCPUs (AMD EPYC).", "PBEsol+U relaxation, 3 runs (36 atoms, spin-polarised): from 47 s (36 k-points, 7 steps) to 53 s (50 k-points, 4 steps) on 16 vCPUs (AMD EPYC), summing to 2.5 min.", "PBEsol+U single point with band energies, 2 runs (36 atoms, 100 k-points, spin-polarised): 80 s (bands at 39 k-points) and 1.8 min (bands at 99 k-points) on 16 vCPUs (AMD EPYC).", "PBEsol+U DFPT Γ-point phonons, permittivity and Born charges with their ground state, unfinished (36 atoms, 100 k-points, spin-polarised): 15 h on 32 vCPUs (AMD EPYC).", "Together these used 483 vCPU-hours."]}}